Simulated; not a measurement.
{"formula": "CrRh5Pt6", "space_group": "Immm", "property": "electric field gradients and quadrupole couplings", "method": {"name": "r²SCAN", "program": "dft", "known_error": "These runs use the DFT code's usual PAW data, as the ground state did."}, "notes": ["The gradients are for atoms at rest. Vzz is the tensor's principal value of largest size. A coupling is the size of eQVzz/h, for the isotope's tabulated quadrupole moment Q (Stone, IAEA, INDC(NDS)-0833, 2021). A site's number counts its element's sites in the structure's order.", "Spin–orbit coupling is left out, which can move the gradients at and beside Pt. In our tests it moved some heavy elements' by next to nothing, and Bi's in Bi₂Se₃ by over half.", "The gradients are those of the magnetic state, whose order, uneven filling of the orbitals or slight distortion can give a site a gradient or an asymmetry that the structure's symmetry forbids. Where it makes a site's atoms differ, the largest is given. An NQR line leaves out the hyperfine field of that order, which would split it.", "The remaining notes are on the crystal's structure and ground state.", "r²SCAN puts the magnetic metals Cr, Fe and Co too low in energy beside many of their compounds, so one that has been made can seem unstable, most of all where that element is among its competing phases.", "The magnetic orders were compared without spin–orbit coupling, which is strong on Rh, and can change which is lowest.", "r²SCAN can give a metal moments that are too large, or that the real one lacks, and can choose the wrong order."], "caution": "Some of these results are doubtful; see the notes after them.", "structure": {"cell": {"a": 3.861, "b": 7.773, "c": 11.593}, "sites": [["Cr", "2a", 0, 0, 0], ["Rh", "2d", 0.5, 0, 0.5], ["Rh", "4i", 0, 0, 0.3359], ["Rh", "4j", 0.5, 0, 0.1651], ["Pt", "4h", 0, 0.2543, 0.5], ["Pt", "8l", 0, 0.2478, 0.1664]], "relaxed_in": "r²SCAN", "starting_structure": "a calculated one from the Alexandria database"}, "values": {"sites": {"Cr": {"Vzz_1e21_V_per_m2": -0.27, "asymmetry": 0.02, "isotope": "53Cr", "quadrupole_coupling_size_MHz": 0.988, "highest_NQR_line_MHz": 0.494}, "Rh1": {"Vzz_1e21_V_per_m2": -2.64, "asymmetry": 0.12}, "Rh2": {"Vzz_1e21_V_per_m2": 0.46, "asymmetry": 0.16}, "Rh3": {"Vzz_1e21_V_per_m2": -0.76, "asymmetry": 0.98}, "Pt1": {"Vzz_1e21_V_per_m2": -1.48, "asymmetry": 0.83, "Vzz_axis": "along c"}, "Pt2": {"Vzz_1e21_V_per_m2": 1.32, "asymmetry": 0.58, "Vzz_axis": "at 16° to its shortest bond (to Cr)"}}}, "ground_state": {"method": "r²SCAN", "program": "dft", "energy_above_hull_meV_per_atom": 17, "magnetic_order": "ferrimagnetic"}, "notes_on_the_results": {"notes": ["At Pt1, a coarser mesh of k-points changes the gradient by 15%.", "At Pt2, a coarser mesh of k-points changes the gradient by 14%.", "By Löwdin's projections in the DFT code, Pt1's d orbitals hold 8.88 electrons, and dxy + dx²−y² − (dxz + dyz)/2 − dz² is +0.04, with z along the axis of Vzz; Pt2's d orbitals hold 8.88 electrons, and dxy + dx²−y² − (dxz + dyz)/2 − dz² is −0.03, with z along the axis of Vzz. These counts move charge from anions to cations, so they compare only between sites with like neighbours, and to about 0.03 electron. A positive imbalance makes Vzz more positive, but uneven p orbitals, which aren't counted, often outweigh it.", "The gradient at Pt1 and Pt2 is what is left of large parts that cancel.", "At Cr, Rh1, Rh2 and Rh3, a coarser mesh of k-points may change the gradient by up to a quarter, or by 0.04 × 10²¹ V/m² where it is small.", "We haven't compared a gradient at Pt1 and Pt2 with measurement, so the known error doesn't cover it.", "Where the asymmetry is near 1, Vzz's sign and axis say little."]}, "run_times": {"this_property": ["r²SCAN single point with electric field gradients (12 atoms, 1,080 k-points, spin-polarised): 3.3 min on 16 vCPUs (Intel Xeon).", "r²SCAN single point with electric field gradients on a coarser k-mesh as a check (12 atoms, 540 k-points, spin-polarised): 80 s on 16 vCPUs (Intel Xeon).", "r²SCAN single point (12 atoms, 540 k-points, spin-polarised): 54 s on 16 vCPUs (AMD EPYC).", "Together these used 88 vCPU-minutes."]}}